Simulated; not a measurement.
{"formula": "AlVO4", "space_group": "Pnc2", "property": "elastic stiffness", "method": {"name": "r²SCAN, from the stresses under strains of about 1% with the atoms relaxed, at 0 K", "program": "dft", "known_error": "In our tests of r²SCAN on semiconductors and insulators without moments, the bulk modulus was typically 6% from the measured one (167 crystals), and the shear modulus 4%, mostly too high (57)."}, "notes": ["The constants are the independent ones, in Voigt's notation, with x along a and y in the plane of a and b.", "The first three moduli are a polycrystal's, as Hill's means of Reuss's and Voigt's bounds, and they give the sound speeds and the Debye temperature. The hydrostatic bulk modulus is a single crystal's, in the limit of zero pressure. The minimum conductivity is Cahill's estimate of what vibrations alone would carry in the same solid fully disordered, at high temperature, and isn't the crystal's.", "An elastically stable crystal can still have unstable vibrations.", "The remaining notes are on the crystal's structure and ground state.", "In our tests on thirteen oxides of pentavalent V, the gap in r²SCAN was from 13% narrower than the measured one to 30% wider, and more often wider."], "caution": "The crystal's structure or ground state is in some doubt; see the notes after the results.", "values": {"bulk_modulus_GPa": 215, "shear_modulus_GPa": 96.8, "young_modulus_GPa": 252, "poisson_ratio": 0.3, "elastically_stable": true, "elastic_constants_GPa": {"C11": 441, "C12": 150, "C13": 131, "C22": 349, "C23": 142, "C33": 315, "C44": 41.8, "C55": 115, "C66": 149}, "density_g_per_cm3": 4.27, "hydrostatic_bulk_modulus_GPa": 213, "bulk_modulus_bounds_GPa": [213, 217], "shear_modulus_bounds_GPa": [86.8, 107], "universal_anisotropy_index": 1.2, "bulk_over_shear_modulus": 2.22, "young_moduli_along_x_y_z_GPa": [358, 263, 244], "linear_compressibilities_along_x_y_z_per_TPa": [1.15, 1.56, 1.99], "longitudinal_sound_speed_km_per_s": 8.97, "transverse_sound_speed_km_per_s": 4.76, "mean_sound_speed_km_per_s": 5.32, "debye_temperature_K": 756, "minimum_lattice_thermal_conductivity_W_per_m_K": 2.3}, "structure": {"cell": {"a": 4.669, "b": 4.343, "c": 5.448}, "sites": [["Al", "2a", 0, 0, 0], ["V", "2b", 0.5, 0, 0.3435], ["O", "4c", 0.178, 0.2236, 0.2689], ["O", "4c", 0.3316, 0.7368, 0.5299]], "relaxed_in": "r²SCAN", "starting_structure": "a guess, made by putting other elements into a known structure and scaling its cell"}, "ground_state": {"method": "r²SCAN", "program": "dft", "energy_above_hull_meV_per_atom": 60, "magnetic_order": "none"}, "notes_on_the_results": {"notes": ["The remaining notes are on the crystal's structure and ground state.", "The crystal lies 60 meV per atom above another structure of this formula, one from the Materials Project in space group P-1."]}, "run_times": {"this_property": ["r²SCAN relaxation in a fixed cell for the elastic constants, 6 runs (12 atoms, 160 k-points, 5 steps): 10 to 17 s each on 16 vCPUs (Intel Xeon), summing to 87 s.", "r²SCAN relaxation in a fixed cell for the elastic constants (12 atoms, 160 k-points, 3 steps): 16 s on 4 vCPUs (Intel Xeon).", "Together these used 24 vCPU-minutes."]}}